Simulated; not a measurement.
{"material": "amorphous Ta₈₅W₁₅ oxide", "nominal_atomic_percent": {"O": 72.03, "Ta": 23.78, "W": 4.2}, "how_its_cells_were_made": "The learned potential PET-MAD-S 1.6 cooled 6 melts of about 101 atoms (starting temperature 4100 to 4400 K) at 90 to 97 K/ps, with its pressure corrected to DFT's, to 45% of their starting temperature, and then to 300 K in a few ps. VASP, in r²SCAN+rVV10 without spin, then relaxed each glass's atoms and volume at 0 K. Springs kept the hot anions from pairing. So fast a quench leaves more disorder than a real glass has, and the composition may really crystallise or unmix.", "cell": "Number 4 of 6. One cell's values scatter about the glass's.", "atoms_in_the_cell": {"O": 75, "Ta": 24, "W": 5}, "structure": {"method": "A learned potential's quench, last relaxed in r²SCAN+rVV10 by our DFT code.", "cubic_cell_side_angstrom": 11.586, "positions_angstrom": {"O": [[7.82, 4.61, 2.58], [0.75, 3.74, 0.38], [6.94, 10.79, 9.56], [8.03, 9.3, 3.11], [2.29, 6.98, 8.37], [1.22, 5.56, 10.35], [10.79, 8.2, 2.15], [4.74, 7.06, 7.01], [7.06, 5.8, 6.45], [9.22, 8.96, 5.66], [2.27, 10.66, 0.39], [3.72, 8.74, 9.92], [2.94, 1.9, 11.48], [0.57, 10.98, 6.29], [6.65, 8.2, 10.81], [5.97, 3.83, 8.57], [9.38, 11.08, 0.95], [2.06, 6.0, 2.61], [2.82, 11.57, 5.31], [6.12, 6.53, 4.21], [10.49, 2.01, 3.66], [0.2, 8.84, 4.68], [2.64, 0.86, 2.37], [0.09, 6.16, 0.91], [5.57, 1.37, 10.03], [10.39, 1.43, 7.9], [5.42, 0.94, 7.15], [5.05, 6.33, 10.01], [7.85, 0.46, 3.05], [0.09, 1.1, 1.33], [4.96, 9.75, 7.79], [4.82, 4.61, 2.88], [9.62, 6.51, 6.66], [3.22, 6.68, 0.22], [2.13, 9.7, 8.17], [9.31, 7.02, 3.68], [11.37, 7.96, 7.88], [9.04, 2.11, 1.39], [5.59, 7.14, 1.45], [6.28, 2.44, 1.03], [6.61, 5.0, 0.48], [9.19, 0.69, 10.18], [3.71, 5.73, 4.85], [4.69, 3.72, 10.95], [7.73, 5.86, 9.76], [2.94, 3.91, 1.53], [7.62, 1.82, 8.14], [1.07, 8.63, 10.46], [10.73, 4.85, 3.02], [0.73, 11.37, 9.51], [8.7, 7.06, 0.74], [10.17, 4.07, 5.6], [2.92, 2.06, 7.33], [9.3, 9.19, 10.53], [3.46, 2.83, 4.59], [7.93, 3.23, 10.57], [7.57, 3.24, 5.95], [10.0, 10.13, 7.96], [10.31, 10.76, 3.42], [4.3, 9.29, 0.88], [1.35, 4.66, 4.84], [3.72, 11.33, 9.58], [8.34, 8.07, 8.43], [9.57, 4.72, 0.59], [6.92, 10.58, 0.68], [2.47, 9.9, 3.32], [4.7, 0.42, 0.97], [5.13, 4.11, 6.2], [10.67, 3.29, 9.9], [10.47, 6.44, 9.98], [0.78, 2.15, 5.55], [8.98, 4.08, 8.16], [2.86, 8.7, 5.96], [1.32, 3.06, 3.01], [5.31, 10.56, 3.08]], "Ta": [[10.03, 6.39, 2.03], [2.82, 4.5, 3.59], [3.48, 8.44, 7.86], [7.93, 3.5, 0.95], [11.3, 11.41, 7.89], [11.01, 4.76, 10.93], [0.73, 7.21, 9.4], [10.07, 8.88, 3.76], [8.33, 7.46, 10.52], [5.39, 11.34, 8.67], [3.51, 10.75, 1.9], [1.68, 2.15, 1.35], [4.75, 7.81, 11.41], [6.19, 5.69, 2.46], [8.41, 10.75, 10.94], [1.95, 5.44, 0.82], [10.08, 0.74, 2.32], [2.2, 10.29, 10.12], [8.7, 4.76, 6.52], [11.4, 3.62, 4.26], [9.1, 2.33, 9.19], [6.11, 4.87, 10.17], [6.22, 2.69, 7.12], [1.76, 9.87, 5.08]], "W": [[7.01, 10.62, 2.49], [2.5, 1.75, 5.69], [5.29, 5.88, 5.78], [4.84, 1.97, 11.52], [9.64, 8.24, 7.26]]}}, "density": {"method": "The volume that VASP's r²SCAN+rVV10 gave after the learned potential's quench.", "known_error": "It was 4% from the measured density (root mean square) in 45 oxide glasses and dense films.", "g_per_cm3": 6.9}, "thermal_conductivity": {"method": "Calculated by the harmonic theory of Allen and Feldman, in r²SCAN+rVV10 without spin, by our plane-wave PAW DFT code. That relaxed the cell's atoms again at its volume, to 0.003 eV/Å, and found its force constants by perturbation theory, at 500 eV and Γ. They were interpolated to 4×4×4 wavevectors, with the long-ranged forces of the Born charges. A mode's diffusivity sums its couplings to the others by the heat flux, and we gave that sum's delta function a Gaussian's standard deviation of 1.1 meV, which is four spacings of the lower half of the modes. The modes have Bose–Einstein statistics, and the structure is frozen at every temperature. Anharmonicity, the long free paths of sound waves, any electrons' heat and a film's interfaces are left out.", "known_error": "It usually reads low, and it failed its check on films. For about 55 bulk oxide glasses at room temperature, it gave a median 0.8 of the measured value, and 0.65 to 1.1 for eight in ten. About a quarter of those were measured as diffusivities, which we multiplied by our own heat capacities. For 19 oxide and nitride films the median was 0.8 too, but that range was 0.5 to 1.6, and it predicted the changes between one laboratory's films no better than assuming none. In–Zn and In–Ga–Zn oxides read 0.45 to 0.75, and no oxide of Hf or Zr could be checked. Other temperatures are nearly unchecked, and the cold values can be much lower still, as Si₃N₄'s was at 100 K.", "at_300_k_w_per_m_k": 0.565, "along_x_y_and_z_at_300_k_w_per_m_k": [0.596, 0.607, 0.492], "by_temperature_w_per_m_k": {"100 K": 0.308, "150 K": 0.407, "200 K": 0.476, "250 K": 0.527, "300 K": 0.565, "400 K": 0.616, "500 K": 0.646, "600 K": 0.664}}, "dielectric_response": {"method": "Perturbation theory in r²SCAN+rVV10 by our DFT code, on a shifted 2×2×2 mesh, with the ions' part from the harmonic modes at Γ. One soft mode can dominate that part in a cell.", "known_error": "These weren't themselves checked against measurements. In 356 oxide cells both constants were a median 2% above those of a method in VASP, whose static constant erred by about 25% against measured oxides. That one was 1.6 to 1.8 times too high for five of nine films with much La or Zr, and only 0.4 to 0.6 of the four highest measured constants, those of Nb₂O₅, SrTa₂O₆, LaLuO₃ and a bismuth borate.", "electronic_dielectric_constant": 4.07, "static_dielectric_constant": 18.3, "mean_born_charges_e": {"O": -2.43, "Ta": 6.43, "W": 5.55}}, "run_times": ["r²SCAN+rVV10 relaxation, perturbation theory with a field and Allen–Feldman sums in our DFT code (104 atoms): 638 s on 16 vCPUs (AMD EPYC)."]}